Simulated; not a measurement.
{"formula": "Ag2CuZnF6", "space_group": "P2_1/c", "property": "effective masses", "method": {"name": "r²SCAN without spin–orbit coupling or phonons, as the bare bands' conductivity masses, averaged over each edge's carriers at 300 K", "program": "The DFT code and BoltzTraP2 26.3.1", "known_error": "We have no test on magnets or on bands as narrow as its electrons' and holes', whose masses depend strongly on the functional, and whose real carriers often hop as small polarons."}, "notes": ["A carrier's mass is the harmonic mean over directions.", "The distance to the next band is the least at one k-point, among the states within 0.1 eV of the edge.", "The masses are averaged over magnetic domains.", "The moments are held in their order, which a real crystal may have lost at 300 K. Another order, even of nearly the same energy, can halve or double a heavy mass.", "Values are capped at 50 mₑ. A heavier mass is only rough, and the interpolation's noise can make it far too light.", "The remaining notes are on the crystal's structure and ground state.", "r²SCAN can choose the wrong magnetic order, or give one to a crystal that really has none."], "caution": "Some of these results are doubtful; see the notes after them.", "values": {"electron_mass_mₑ": 28, "electron_masses_by_direction_mₑ": {"along b": 19, "along a": 19, "normal to the ab plane": "over 50"}, "electron_density_of_states_mass_mₑ": 20, "effective_density_of_conduction_states_at_300_K_per_cm3": 2.2e+21, "distance_to_the_next_conduction_band_of_its_spin_eV": 0.0, "hole_mass_mₑ": 4.3, "hole_masses_by_direction_mₑ": {"normal to the ab plane": 2.0, "along a": 10, "along b": 11}, "hole_density_of_states_mass_mₑ": 4.8, "effective_density_of_valence_states_at_300_K_per_cm3": 2.6e+20, "distance_to_the_next_valence_band_of_its_spin_eV": 0.01}, "structure": {"cell": {"a": 5.436, "b": 5.457, "c": 9.955, "beta": 122.6}, "sites": [["Ag", "4e", 0.241, 0.0339, 0.7496], ["Cu", "2a", 0, 0, 0], ["Zn", "2d", 0.5, 0, 0.5], ["F", "4e", 0.1559, 0.2097, 0.4646], ["F", "4e", 0.253, 0.6934, 0.4631], ["F", "4e", 0.3381, 0.0153, 0.2692]], "relaxed_in": "r²SCAN", "starting_structure": "a calculated one from the Alexandria database"}, "ground_state": {"method": "r²SCAN", "program": "dft", "energy_above_hull_meV_per_atom": 8, "magnetic_order": "antiferromagnetic"}, "notes_on_the_results": {"notes": ["Electrons: 18.9 mₑ along b, 18.9 along a and 1200 normal to the ab plane, with a harmonic mean of 28.2. Their density-of-states mass, with all bands and valleys, is 19.7 mₑ. At the edge's own wavevector, the next band of its spin lies 0.01 eV higher. Among the states within 0.1 eV of the edge, that vertical distance falls to zero.", "HSE06 puts a band edge in another valley, so the masses may differ from these.", "The gap of these bands, 1.35 eV, is well under HSE06's, 3.69, but HSE06 can overstate the gaps of such compounds, so either may be the nearer.", "The magnetic cell is twice as large as the crystal's primitive cell. That folds the bands, so the next band can be the same one, brought from another wavevector.", "The remaining notes are on the crystal's structure and ground state.", "Without a U, the gap in r²SCAN of a compound with moments on an open d shell can be several times too narrow."]}, "run_times": {"this_property": ["r²SCAN single point with band energies, 8 runs (40 atoms, 96 k-points, spin-polarised): from 2.0 min (bands at 56 k-points) to 4.0 min (bands at 160 k-points) on 16 vCPUs, summing to 24 min.", "BoltzTraP2, band interpolation and Boltzmann transport (40 atoms, 22 bands, 492 irreducible k-points): 8 s on 4 vCPUs (Intel Xeon).", "Together these used 6.5 vCPU-hours."]}}